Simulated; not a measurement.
{"formula": "PuAuBi2", "space_group": "P4/nmm", "property": "Bader charges", "method": {"name": "r²SCAN+rVV10, with Bader's analysis of the density", "program": "our DFT code", "known_error": "In our tests on over 100 crystals, our DFT code's and VASP's mean charges of an element differed by 0.01 e in the median, and by about 0.3 e at most, in perchlorates, where our DFT code's match a calculation with all the electrons."}, "notes": ["Sites are numbered by element in the order of the structure's list, and are given only where an element's atoms differ by 0.05 e or more.", "A Bader charge is not an oxidation state: in a salt it's usually smaller, and in an alloy it also counts how the atoms share the space.", "Our own script averages the atoms' charges, and gives any maximum of the density on a bond between two like atoms of a non-metal or metalloid to those atoms.", "Electrons between the atoms, as in an electride, count as an atom's unless the density has a maximum there.", "The values leave out spin–orbit coupling.", "The remaining notes are on the crystal's structure and ground state.", "A partly filled 5f shell has several states in r²SCAN, and a calculation can end in one that is up to 0.1 eV per atom above the lowest, with another gap and another ranking of the magnetic orders. In our tests, r²SCAN's volumes for metals with moments on plutonium ran from 6% too small to 10% too large.", "The ground state's moments on plutonium are the spins alone, without the orbital moments that spin–orbit coupling brings. The real moments on plutonium, and their order, may be quite different, and in many such metals they vanish.", "DFT can miss strong correlation in the 5f bands of plutonium, so the real states at the Fermi level may be quite different.", "r²SCAN+rVV10 can give a metal moments that are too large, or that the real one lacks, and can choose the wrong order."], "caution": "The crystal's structure or ground state is in some doubt; see the notes after the results.", "structure": {"origin_choice": 2, "cell": {"a": 4.608, "c": 9.8}, "sites": [["Pu", "2c", 0.25, 0.25, 0.2344], ["Au", "2a", 0.75, 0.25, 0], ["Bi", "2b", 0.75, 0.25, 0.5], ["Bi", "2c", 0.25, 0.25, 0.8081]], "relaxed_in": "r²SCAN+rVV10", "starting_structure": "a guess, made by putting other elements into another crystal's structure, and relaxing or resizing it with learned potentials"}, "values": {"mean_charges_e": {"Pu": 1.33, "Au": -0.71, "Bi": -0.31}, "charges_of_unlike_sites_e": {"Bi1": -0.44, "Bi2": -0.18}, "mean_basin_volumes_Å3": {"Pu": 22.2, "Au": 22.8, "Bi": 29.5}}, "ground_state": {"method": "r²SCAN+rVV10", "program": "our DFT code", "energy_above_hull_meV_per_atom": 0, "magnetic_order": "antiferromagnetic"}, "notes_on_the_results": {"notes": ["The remaining notes are on the crystal's structure and ground state.", "Spin–orbit coupling takes the ground state's density of states at the Fermi level from 0.63 to 0.83 per eV per atom. So large a change may come from a sharp peak, and is then unreliable."]}, "run_times": {"this_property": ["Our DFT code, r²SCAN+rVV10 single point with Bader charges (8 atoms, 432 k-points, spin-polarised): 28 s on 16 vCPUs (AMD EPYC)."]}}